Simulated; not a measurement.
{"formula": "Sr3Ce2UN6", "space_group": "C2/m", "property": "band gap", "method": {"name": "HSE06, without phonons or spin–orbit coupling", "program": "The DFT code, with its own PAW data", "known_error": "We have no test on such magnets, and in our tests on four magnetic dioxides of actinides HSE06 missed the measured gap by 0.3 eV on average."}, "notes": ["HSE06 with spin–orbit coupling isn't set up here for magnets.", "Spin–orbit coupling, which is left out, splits a partly filled f shell, and may change this gap markedly.", "The remaining notes are on the crystal's structure and ground state.", "r²SCAN leaves the 4f electron of trivalent Ce at the Fermi level, which can make an insulator a metal. A partly filled 4f shell has several states in r²SCAN, and a calculation can end in one that is up to 0.1 eV per atom above the lowest.", "A partly filled 5f shell has several states in r²SCAN, and a calculation can end in one that is up to 0.1 eV per atom above the lowest, with another gap and another ranking of the magnetic orders. In our tests, r²SCAN's volumes for metals with moments on uranium ran from 4% too small to 7% too large. In our tests against measurement, r²SCAN bound U₂N₃ too strongly, by 0.12 to 0.15 eV per atom, though it had UN's formation energy right.", "DFT can miss strong correlation in the 5f bands of uranium, so the real states at the Fermi level may be quite different.", "r²SCAN can give a metal moments that are too large, or that the real one lacks, and can choose the wrong order."], "caution": "The crystal's structure or ground state is in some doubt; see the notes after the results.", "values": {"band_gap_eV": 0.5, "gap_type": null, "least_direct_gap_eV": null, "band_gap_with_spin_orbit_eV": null}, "structure": {"cell": {"a": 6.281, "b": 10.88, "c": 6.34, "beta": 109.3}, "sites": [["Sr", "2a", 0, 0, 0], ["Sr", "4g", 0, 0.3345, 0], ["Ce", "4h", 0, 0.1667, 0.5], ["U", "2d", 0, 0.5, 0.5], ["N", "4i", 0.2559, 0, 0.7043], ["N", "8j", 0.2245, 0.344, 0.7054]], "relaxed_in": "r²SCAN", "starting_structure": "a calculated one from the Alexandria database"}, "ground_state": {"method": "r²SCAN", "program": "dft", "energy_above_hull_meV_per_atom": 0, "band_gap_eV": 0.0, "band_gap_with_spin_orbit_eV": 0.0, "magnetic_order": "ferrimagnetic", "kind_of_order_is_decided_in_this_method": false}, "notes_on_the_results": {"notes": ["The band edges were sought over the whole zone, but the least direct gap wasn't.", "HSE06's state is the lowest that the DFT code found in a search among other orbitals, spin states and valences, in the ground state's cell and magnetic order.", "It lies 15 meV per atom below the state that HSE06 reaches without a search, which over the whole zone has no gap, or one under 0.05 eV.", "Atoms of Ce whose moments are alike in size in r²SCAN, at about 0.47 μB, have from 0.02 to 0.90 μB in it.", "Its electrons have less symmetry than the structure, which wasn't relaxed in that state.", "A distortion would probably widen the gap.", "The search can miss a lower state, and doesn't try orders of the charges or orbitals that need a larger cell.", "The gap is from a k-mesh of 80 points, and changes by under 1% on one of 252.", "The structure was relaxed as a metal's, since r²SCAN leaves it no gap.", "The remaining notes are on the crystal's structure and ground state.", "The ground state's moments on uranium are the spins alone, without the orbital moments that spin–orbit coupling brings. The real moments on uranium, and their order, may be quite different, and in many such metals they vanish.", "The magnetic order is undecided, since the lowest states are too close to rank with confidence."]}, "run_times": {"this_property": ["HSE06 single point (12 atoms, 80 k-points, spin-polarised): 62 s on 16 vCPUs (Intel Xeon).", "HSE06 search for a lower state of the electrons (12 atoms, 80 k-points, spin-polarised): 12 min on 16 vCPUs (Intel Xeon).", "HSE06 single point with a search for the band edges (12 atoms, 80 k-points, spin-polarised): 65 s on 16 vCPUs (Intel Xeon).", "HSE06 single point with a search for the band edges, on a denser k-mesh (12 atoms, 252 k-points, spin-polarised): 7.5 min on 16 vCPUs (Intel Xeon).", "HSE06 single point, repeated for the band edges of the state without a search (12 atoms, 80 k-points, spin-polarised): 70 s on 16 vCPUs (Intel Xeon).", "HSE06 single point for the band edges of the state without a search (12 atoms, 80 k-points, spin-polarised): 46 s on 16 vCPUs (Intel Xeon).", "Together these used 6.3 vCPU-hours."]}}